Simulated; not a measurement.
{"formula": "AgBiF4", "space_group": "P4/mmm", "property": "point defect", "of": {"defect": "O on F's site"}, "method": {"name": "r²SCAN supercell at one k-point, searched from several starting structures in PBEsol, relaxed in VASP, given its energies by single points in our DFT code, corrected for its size, and set against HSE06's band edges", "program": "VASP 6.6.1 for the supercells' structures, with our DFT code for their energies, our DFT code for the band edges and the permittivity, and pydefect 0.10.1 for the correction", "known_error": "Twenty-four acceptors' levels were 0.26 eV from measured ones on average, and mostly too deep, and localised holes were up to 0.8 eV too deep; formation energies were 0.5 eV off for Schottky and Frenkel pairs, nearly all in halides, and a like calculation of neutral oxygen vacancies was 0.8 eV off. All those tests but the oxygen vacancies' had VASP's energies for the supercells, and not our DFT code's. The cells weren't relaxed again in our DFT code, which would usually change the energies only slightly. A capture's relaxation and emission peak are more sensitive to that."}, "notes": ["Charges from +1 to −1 were calculated, in a supercell of 48 atoms whose images lie 9.8 Å apart. There, at one mean-value k-point, away from Γ, VASP relaxed nine defect structures with PBEsol, and then, with r²SCAN, the best at each charge that the defect held. A relaxation stops, often at its first step in the second functional, once it is predicted to gain under 4 meV more in the first or 8 meV in the second, and that gain is counted. One that runs out of steps may have up to 50 meV left. The size correction (after Kumagai and Oba) uses a static permittivity of 9 to 75 by axis.", "Only the nearest neighbours are listed, so longer bonds may be left out. In such a compound of Bi, HSE06's gap may be too wide as well as too narrow, and the levels' depths err with it. The edges' error also passes into the formation energies of charged states, and of those with a shallow or localised carrier.", "The remaining notes are on the crystal's structure and ground state.", "r²SCAN puts Cu's and Ag's filled d levels too high, so such a compound's gap is typically 1 to 2 eV too narrow, and can close.", "With spin–orbit coupling a gap in r²SCAN is usually too narrow, so it needn't be nearer the real one than the gap without."], "caution": "Some of these results are doubtful; see the notes after them.", "structure": {"cell": {"a": 3.957, "c": 5.816}, "sites": [["Ag", "1a", 0, 0, 0], ["Bi", "1d", 0.5, 0.5, 0.5], ["F", "4i", 0, 0.5, 0.2734]], "relaxed_in": "r²SCAN", "starting_structure": "a calculated one, made by putting other elements into a structure from the Materials Project or the Crystallography Open Database and relaxing it with the learned potential PET-OMat"}, "values": {"host_band_gap_eV": 3.81, "stable_charges": [0, -1], "further_charges_may_be_stable": true, "transition_levels": [{"charges": "0/-1", "above_valence_band_eV": 1.71, "below_conduction_band_eV": 2.1, "kind": "hole localised at the defect"}], "formation_energy_with_fermi_level_at_valence_band_top_eV": {"0": 1.61, "-1": 3.32}, "formation_energy_with_fermi_level_in_mid_gap_eV": 1.42, "growth_for_these_energies": {"favours_the_defect": "most", "chemical_potentials_from_elements_at_0_K_eV": {"O": -1.1, "F": -2.01}, "in_equilibrium_with": ["the phases into which the crystal would decompose, in its place", "O₂ gas at 1000 K and 1 bar", "solid AgF from our own calculations", "solid Ag₅F₄ from our own calculations"]}, "unpaired_electrons": {"0": 1, "-1": 0}, "capture_of_a_carrier": {"charge_before": 0, "captures": "electron", "zero_phonon_line_eV": 2.1, "relaxation_energy_eV": 1.28, "mean_phonon_energy_meV": 42, "huang_rhys_factor": 30.2, "classical_barrier_to_nonradiative_capture_eV": 0.13, "emission_peak_if_radiative_eV": 0.82, "emission_width_at_300_K_eV": 0.67}}, "ground_state": {"method": "r²SCAN", "program": "our DFT code", "energy_above_hull_meV_per_atom": 19, "magnetic_order": "none"}, "notes_on_the_results": {"notes": ["Aligned by the mean electrostatic potential, HSE06's valence-band top lies 1.08 eV below r²SCAN's, and its conduction-band bottom 0.45 eV above r²SCAN's, whose gap is 2.28 eV with the supercell's settings. These values leave out spin–orbit coupling, which narrows the ground state's gap by 0.49 eV. Unless it is said below, a deep level stays put while those edges move, so its depth changes by that edge's shift.", "The formation energies and levels are from single points in our DFT code with r²SCAN, at the same k-point, on the structures that VASP relaxed: the perfect cell's and the defect's at charges of +1, 0 and −1, and also as the trapped hole distorts it. The elements' energies are our DFT code's too, as the chemical potentials are. The structures, the spins, the orbitals that decide which states count and the relaxation that follows a capture are VASP's. So are r²SCAN's own gap and band edges above, and the energy by which the perfect crystal traps a carrier, which therefore compares only roughly with the energies here.", "At the level (0/−1) the hole is localised on a single Ag (one with 1 F and 1 O neighbours). Its energy is taken from the orbital that it empties, in the distorted cell with that orbital filled, since r²SCAN would spread it out, and moves with the valence-band top from r²SCAN to HSE06. It isn't known whether the defect can turn positive, since no starting structure put a second hole into the first one's distortion.", "At a charge of −1, it has 2 Bi at 2.17 Å, 2 Ag at 2.42 Å and 5 F at 2.68 to 2.86 Å, where F had 2 Bi at 2.38 Å, 2 Ag at 2.54 Å and 5 F at 2.64 to 2.80 Å. At a charge of 0 the defect has the localised hole. 75% of its orbital is on one Ag, with 9% on one O nearby. The Ag's bond to O, of 2.41 Å, shortens by 0.23 Å, and its bond to F, of 2.51 Å, shortens by 0.25 Å. The Ag moves 0.19 Å relative to those neighbours.", "These energies put the crystal 19 meV per atom above its competing phases of other formulas, which is within the functional's error, so it is taken as level with them, which narrows the chemical potentials' range or fixes them.", "At a charge of 0 the defect can capture an electron from the conduction-band bottom, which frees 2.10 eV. The atoms then move, by 3.8 amu^½ Å in mass-weighted distance, and give 1.28 eV to phonons, so the emission peaks at 0.82 eV. Of that relaxation, 0.53 eV is the correction for the cell's size, mostly for the ions' polarisation beyond it. The motion and its forces are only those within the cell. By the forces that set off that motion, the phonons' mean energy is 42 meV, and so the Huang–Rhys factor is 30. That makes the band 0.55 eV wide at half its height in the cold, and 0.67 eV at 300 K. The two states' parabolas cross 0.13 eV up, which is the classical barrier to capture without light. Any error in HSE06's gap passes into these energies. Stiff modes rule the phonons' mean energy, so the Huang–Rhys factor is a lower bound. In our tests in GaN, this method's emission peaks were 0.15 to 0.9 eV too low.", "By this method a hole also traps itself in the perfect crystal, by 1.46 eV, so no more than the rest of its depth binds it to the defect.", "With the Fermi level at the valence-band top, the formation energy is 2.94 eV at a charge of +1. By these runs that charge is never stable, and in a larger cell the defect may not keep it.", "F₂ and O₂ are taken as no richer than at 1000 K and 1 bar, and all else is at 0 K. With the Fermi level less than 0.49 eV below the conduction-band bottom its energy is below zero, so it would form until it had pushed the Fermi level back."]}, "run_times": {"this_property": ["Our DFT code, r²SCAN single point, 7 runs: from 4 s (6 atoms, 96 k-points) to 38 s (48 atoms, 1 k-point) on 4 vCPUs, summing to 2.0 min.", "Our DFT code, HSE06 single point with band energies (6 atoms, 108 k-points, bands at 2 k-points): 16 s on 16 vCPUs (Intel Xeon).", "Our DFT code, r²SCAN single point with band energies (6 atoms, 216 k-points, bands at 4 k-points): 4 s on 4 vCPUs (AMD EPYC).", "Our DFT code, r²SCAN DFPT Γ-point phonons, permittivity and Born charges with their ground state (6 atoms, 150 k-points, further k-points of its own for the field's response): 51 s on 4 vCPUs (Intel Xeon).", "pydefect, finite-size charge corrections, 15 runs: 2 to 4 s each on 4 vCPUs, summing to 37 s.", "Our DFT code, r²SCAN single point with band energies (6 atoms, 216 k-points, bands at 18 k-points): 11 s on 4 vCPUs (Intel Xeon).", "Its runs, timed or not, include those on the perfect crystal, and any on an element, but not those behind its hull of competing phases."]}}